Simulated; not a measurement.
{"material": "amorphous Ta₆₅Zr₂₇Si₈ oxide", "family": "amorphous high-κ oxides", "design": {"base": "Ta", "second": "Zr", "second_percent": 27, "third": "Si", "third_percent": 8, "fourth": null, "fourth_percent": 0, "nitrogen": 0}, "nominal_atomic_percent": {"O": 69.92, "Si": 2.41, "Ta": 19.55, "Zr": 8.12}, "method": "One cell of this glass, which learned potentials quenched from the melt and DFT then relaxed. One cell's values scatter about the glass's. Springs kept the hot anions from pairing. So fast a quench leaves more disorder than a real glass has, and the composition may really crystallise or unmix. VASP then calculated the cells in r²SCAN+rVV10 at one k-point, without spin. A cell counts as relaxed if no force is over 0.15 eV/Å. A learned potential proposes how the ions follow a strain or a field, and directions in which it slides are pinned. That can leave one cell's modulus a fifth too high. The moduli are Voigt's averages, an upper bound. Neighbours are counted within 1.32 times the cation's usual distance to its three nearest anions, and their means are over the cations. The mean bond length averages each kind of bond's median. The formation energy is from the elements' crystals and molecules, whose runs had their own cutoff and k-meshes, with no correction. The electrons' responses are plain r²SCAN's. The spectrum is of independent electrons on a finer mesh, with the empty bands raised by HSE06's shift. Tauc's line is fitted where α is 30,000 to 200,000 per cm, and no gap is given where it ends well below the cells' lowest transitions. The index is at 633 nm, from ε∞ in a finite field, with that spectrum's dispersion.", "check_against_measurements": {"summary": "Against measurements on dense films and bulk glasses of oxides and oxynitrides, this method's mean error, and its root-mean-square error in a change, were: density 1% low and 5% (45 cases); Young's modulus 18% low and 21% (29 cases); index 1% high and 3% (34 cases); dielectric constant κ 3% low and 37% (76 cases); Tauc gap 13% low and 23% (31 cases, and 1 with no value). Over amorphous materials of all sorts, they were 1% high and 2% for 50 bond lengths, and 1% high and 13% for 53 coordination numbers. No formation energy or thermal conductivity was compared.", "properties": {"density": {"bar": "met", "least_change_taken_as_resolved": "12%"}, "Young's modulus": {"bar": "missed, with an error in a change of 21% (23% among films), against a bar of 11% and 64% for predicting no change", "least_change_taken_as_resolved": "26%"}, "refractive index": {"bar": "missed, with an error in a change of 4.1% among films, against a bar of 3.5% and 19% for predicting no change", "least_change_taken_as_resolved": "7%"}, "dielectric constant κ": {"bar": "missed, with an error in a change of 37% (45% among films), against a bar of 15% and 90% for predicting no change", "least_change_taken_as_resolved": "57%"}, "Tauc gap": {"bar": "missed, with an error in a change of 23%, against a bar of 9% and 39% for predicting no change", "least_change_taken_as_resolved": "26%"}, "mean bond length": {"bar": "missed, with an error in a change of 2.7% among films, against a bar of 2% and 22% for predicting no change", "least_change_taken_as_resolved": "4%"}, "mean coordination number": {"bar": "missed, with an error in a change of 13% (15% among films), against a bar of 10% and 69% for predicting no change", "least_change_taken_as_resolved": "17%"}}}, "atoms_in_the_cell": {"O": 72, "Si": 2, "Ta": 20, "Zr": 9}, "density_g_per_cm3": 6.995, "youngs_modulus_gpa": 110.509, "mean_coordination": 5.935, "mean_bond_length_angstrom": 2.021, "formation_energy_ev_per_atom": -3.195, "static_dielectric_constant": 19.254, "refractive_index": 2.127, "tauc_gap_ev": 4.791, "bulk_modulus_gpa": 79.85, "shear_modulus_gpa": 43.53, "electronic_dielectric_constant": 4.35, "hse06_gap_between_levels_at_gamma_ev": 4.775, "failures": [], "structure_from_the_learned_potential": {"cubic_cell_side_angstrom": 11.097, "positions_angstrom": {"O": [[1.621, 3.657, 10.082], [8.281, 10.242, 9.237], [4.248, 2.083, 10.491], [10.58, 9.392, 4.363], [8.727, 8.588, 3.09], [6.493, 4.73, 4.855], [7.68, 1.383, 3.541], [4.751, 9.313, 7.889], [2.103, 7.249, 5.039], [7.065, 1.942, 9.847], [4.764, 9.538, 1.131], [0.61, 8.41, 8.337], [4.989, 3.478, 3.225], [10.454, 3.597, 9.205], [10.525, 11.03, 7.535], [7.074, 3.501, 1.671], [0.7, 0.394, 2.613], [1.597, 9.632, 5.988], [5.419, 1.201, 4.418], [7.601, 4.613, 8.752], [9.423, 1.693, 10.496], [4.442, 7.555, 2.68], [2.422, 10.509, 0.603], [7.007, 6.149, 10.993], [0.21, 8.972, 1.427], [3.154, 3.51, 8.046], [2.023, 2.678, 3.07], [0.991, 5.819, 7.788], [4.341, 9.467, 5.3], [6.605, 6.401, 7.339], [8.979, 5.043, 2.992], [0.447, 4.575, 1.0], [2.748, 0.493, 4.748], [0.386, 4.385, 3.577], [3.273, 5.27, 3.573], [9.029, 7.393, 9.128], [4.316, 7.283, 0.101], [2.414, 9.243, 3.231], [10.262, 2.48, 1.877], [2.379, 10.463, 8.599], [5.665, 3.349, 7.151], [3.6, 3.111, 5.492], [1.838, 6.825, 1.83], [6.454, 6.088, 2.294], [4.281, 1.312, 2.185], [6.225, 8.044, 9.345], [7.593, 9.064, 0.628], [8.756, 2.196, 7.565], [0.023, 5.991, 5.527], [2.852, 7.6, 7.473], [6.427, 0.765, 1.142], [8.817, 0.286, 5.538], [3.204, 4.482, 0.998], [0.83, 1.522, 0.113], [8.026, 9.02, 7.016], [8.993, 4.144, 11.089], [4.928, 6.689, 5.03], [8.689, 6.798, 4.933], [4.024, 1.185, 7.197], [7.101, 9.557, 4.614], [4.407, 5.55, 9.251], [0.193, 0.92, 4.865], [2.415, 8.352, 10.181], [6.465, 0.151, 6.925], [9.555, 10.682, 0.908], [5.873, 10.762, 9.893], [8.761, 4.582, 6.33], [0.171, 10.031, 10.055], [9.229, 6.817, 1.041], [0.5, 2.567, 6.869], [9.887, 2.962, 4.788], [10.31, 8.217, 6.471]], "Si": [[4.137, 2.764, 6.989], [1.474, 9.376, 9.321]], "Ta": [[6.93, 4.706, 6.66], [1.083, 10.286, 4.264], [6.498, 9.937, 8.293], [7.013, 0.222, 5.065], [3.685, 8.023, 4.418], [1.894, 5.056, 2.23], [6.257, 2.069, 2.554], [8.481, 2.93, 9.286], [3.567, 1.965, 3.951], [9.361, 8.649, 1.423], [0.096, 2.393, 3.436], [8.875, 8.585, 5.125], [9.82, 5.006, 4.731], [1.072, 7.334, 6.663], [10.932, 3.139, 11.088], [7.429, 6.56, 9.17], [0.466, 10.881, 0.788], [8.135, 5.16, 1.337], [5.165, 5.431, 3.606], [10.157, 1.381, 6.48]], "Zr": [[3.615, 3.906, 10.215], [9.783, 9.223, 8.218], [4.072, 7.468, 9.055], [2.884, 8.493, 1.198], [3.335, 10.482, 6.824], [4.43, 0.353, 0.351], [1.104, 3.92, 8.135], [7.888, 0.266, 10.886], [5.939, 7.825, 1.052]]}}, "structure_relaxed_by_dft": {"cubic_cell_side_angstrom": 11.027, "positions_angstrom": {"O": [[1.514, 3.782, 9.944], [8.271, 10.149, 9.188], [4.13, 2.015, 10.318], [10.454, 9.504, 4.456], [8.841, 8.318, 3.112], [6.414, 4.8, 4.776], [7.562, 1.017, 3.382], [4.726, 8.926, 8.048], [1.638, 7.216, 4.819], [6.989, 1.931, 9.864], [4.717, 9.419, 1.101], [0.819, 8.513, 8.175], [4.964, 3.534, 3.09], [10.316, 3.802, 9.095], [10.463, 10.925, 7.369], [7.152, 3.414, 1.746], [0.697, 0.45, 2.586], [1.778, 9.766, 5.918], [5.358, 1.325, 4.38], [7.46, 4.577, 8.664], [9.43, 1.686, 10.378], [4.354, 7.43, 2.8], [2.379, 10.437, 0.565], [7.022, 6.02, 10.944], [0.273, 8.948, 1.386], [2.983, 3.532, 7.941], [1.95, 2.788, 2.865], [1.854, 6.114, 8.148], [4.387, 9.47, 5.115], [6.646, 6.49, 7.323], [8.963, 4.988, 3.102], [0.339, 4.55, 1.066], [2.661, 0.621, 4.416], [0.4, 4.416, 3.741], [3.163, 5.219, 3.589], [9.14, 7.297, 9.071], [4.232, 7.153, 0.03], [2.379, 9.152, 3.229], [10.139, 2.454, 1.857], [2.594, 10.444, 8.665], [5.495, 3.393, 7.059], [3.458, 3.189, 5.379], [1.784, 6.766, 1.779], [6.449, 6.071, 2.263], [4.256, 1.355, 2.077], [6.4, 8.01, 9.509], [7.595, 8.98, 0.7], [8.722, 2.185, 7.62], [0.15, 5.471, 6.305], [3.054, 7.762, 6.767], [6.345, 0.719, 1.07], [8.433, 0.526, 5.701], [3.151, 4.458, 0.936], [0.886, 1.591, 0.088], [8.081, 8.97, 6.977], [8.912, 4.1, 11.024], [4.741, 6.579, 5.118], [8.895, 6.647, 5.039], [3.86, 1.225, 7.039], [7.171, 9.359, 4.574], [4.48, 5.428, 9.123], [0.108, 0.953, 4.816], [2.316, 8.26, 10.139], [6.015, 10.812, 6.825], [9.516, 10.611, 0.932], [5.854, 10.665, 9.799], [8.567, 4.428, 6.272], [0.172, 10.036, 9.935], [9.28, 6.698, 1.015], [0.435, 2.615, 6.9], [9.743, 2.915, 4.744], [10.361, 8.078, 6.458]], "Si": [[3.97, 2.804, 6.875], [1.552, 9.434, 9.303]], "Ta": [[6.766, 4.757, 6.602], [1.14, 10.283, 4.236], [6.489, 9.685, 8.316], [6.81, 0.091, 5.001], [3.488, 7.939, 4.61], [1.859, 4.994, 2.199], [6.214, 1.985, 2.515], [8.369, 2.96, 9.278], [3.515, 2.117, 3.793], [9.372, 8.525, 1.413], [0.075, 2.375, 3.383], [8.916, 8.499, 5.104], [9.819, 4.905, 4.839], [1.124, 7.223, 6.639], [10.856, 3.185, 10.934], [7.489, 6.51, 9.141], [0.446, 10.901, 0.766], [8.112, 5.112, 1.422], [5.058, 5.49, 3.555], [10.057, 1.429, 6.439]], "Zr": [[3.533, 3.84, 10.077], [9.827, 9.162, 8.189], [3.688, 7.168, 8.866], [2.833, 8.405, 1.216], [3.601, 10.32, 6.873], [4.376, 0.305, 0.272], [0.974, 4.18, 7.969], [7.875, 0.258, 10.823], [5.886, 7.723, 0.926]]}}, "run_times": ["melt and quench on the learned potential PET-MAD-S 1.6 (with VASP's single points, to correct its pressure), 6 runs (100 to 103 atoms): 6,705 to 8,490 s each on 4 vCPUs (AMD EPYC, Intel Xeon).", "r²SCAN+rVV10 relaxation in VASP, 6 runs (100 to 103 atoms): 458 to 1,474 s each on 16 vCPUs (AMD EPYC, Intel Xeon).", "r²SCAN response to a field in VASP, 4 runs (100 to 103 atoms): 1,286 to 2,913 s each on 16 vCPUs (AMD EPYC, Intel Xeon).", "r²SCAN+rVV10 force constants in VASP, 4 runs (100 to 103 atoms): 484 to 1,013 s each on 16 vCPUs (AMD EPYC, Intel Xeon).", "r²SCAN+rVV10 elastic constants in VASP, 6 runs (100 to 103 atoms): 869 to 1,639 s each on 16 vCPUs (AMD EPYC, Intel Xeon).", "HSE06 levels in VASP, 4 runs (100 to 103 atoms): 183 to 316 s each on 16 vCPUs (AMD EPYC, Intel Xeon).", "r²SCAN optical spectrum in VASP, 4 runs (100 to 103 atoms): 562 to 920 s each on 16 vCPUs (AMD EPYC, Intel Xeon)."]}